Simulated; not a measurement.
{"formula": "K3Ag2CeBr9", "space_group": "P-3m1", "property": "relaxed structure and formation energy", "method": {"name": "r²SCAN+rVV10", "program": "dft", "known_error": "On compounds with a large volume per atom in our tests, it missed measured formation enthalpies by 0.06 eV per atom and volumes by 1.7% on average. Its competing phases and elements may have used any of our builds. Put on one zero, their energies agreed within 0.13 meV per atom in nine of ten, but about one magnetic run in fifty ended in another state."}, "notes": ["A learned potential took the relaxation's first steps, and DFT finished it. No distortion of lower symmetry was looked for, except any that an order of spins or orbitals brings, so the crystal may be unstable against one.", "The hull is built from a list of measured and predicted phases of these elements, in the same method. Most of those were relaxed by a learned potential and then loosely by DFT, which in a few left the potential's cell as it was.", "In our tests the cohesive energies of 22 transition metals missed by 0.4 eV per atom on average, and a compound carries its elements' errors in proportion.", "A label such as K1 counts that element's sites, in the structure's order.", "The formation energy is relative to bcc K, fcc Ag, fcc Ce and solid Br₂.", "Our list of phases has no other structure of this formula, so none was compared.", "r²SCAN leaves the 4f electron of trivalent Ce at the Fermi level, which can make an insulator a metal. A partly filled 4f shell has several states in r²SCAN, and a calculation can end in one that is up to 0.1 eV per atom above the lowest.", "r²SCAN+rVV10 puts Cu's and Ag's filled d levels too high, so such a compound's gap is typically 1 to 2 eV too narrow, and can close."], "caution": "Some of these results are doubtful; see the notes after them.", "values": {"formation_energy_eV_per_atom": -1.455, "energy_above_hull_meV_per_atom": 75, "cohesive_energy_eV_per_atom": 3.24, "band_gap_eV": 0.23, "gap_is_direct": true, "least_direct_gap_eV": 0.23, "density_g_per_cm3": 3.87, "volume_Å3_per_atom": 34.15, "magnetic_order": "none", "dimensions_of_bonding": 3, "is_polar": false, "nearest_neighbours_Å": {"Ag–Br": 2.72, "Ce–Br": 2.78, "K–Br": 3.33}, "neighbours": {"K1": "12 Br (6 at 3.89 and 6 at 3.94 Å) [KBr₁₂ cuboctahedron]", "K2": "9 Br (3 at 3.33 and 6 at 3.97 Å) and 1 Ag at 3.99 Å [3 more Br at 4.65 Å]", "Ag": "6 Br (3 at 2.72 and 3 at 2.82 Å) [AgBr₆ octahedron]", "Ce": "6 Br at 2.78 Å [CeBr₆ octahedron]", "Br1": "2 Ag at 2.72 Å (180° apart) and 4 K (2 at 3.33 and 2 at 3.89 Å)", "Br2": "1 Ce at 2.78 Å, 1 Ag at 2.82 Å and 3 K (1 at 3.94 and 2 at 3.97 Å)"}, "lowest_mixture_of_other_formulas": [{"formula": "K2CeBr5", "space_group": "Pnma", "share_of_atoms": 0.533, "formation_energy_eV_per_atom": -2.126, "structure_is_from": "the Materials Project"}, {"formula": "KAgBr3", "space_group": "Pnma", "share_of_atoms": 0.25, "formation_energy_eV_per_atom": -1.013, "structure_is_from": "Alexandria"}, {"formula": "KAg5Br7", "space_group": "Cmcm", "share_of_atoms": 0.217, "formation_energy_eV_per_atom": -0.658, "structure_is_from": "Alexandria"}], "energy_above_that_mixture_meV_per_atom": 75}, "structure": {"cell": {"a": 7.782, "c": 9.766}, "sites": [["K", "1a", 0, 0, 0], ["K", "2d", "1/3", "2/3", 0.2517], ["Ag", "2d", "1/3", "2/3", 0.8434], ["Ce", "1b", 0, 0, 0.5], ["Br", "3e", 0.5, 0, 0], ["Br", "6i", 0.1664, 0.8336, 0.6686]], "relaxed_in": "r²SCAN+rVV10", "before_relaxation": {"source": "a calculated one from the Alexandria database", "space_group": "P-3m1", "cell": {"a": 7.936, "c": 9.945}, "sites": [["K", "1a", 0, 0, 0], ["K", "2d", "1/3", "2/3", 0.246], ["Ag", "2d", "1/3", "2/3", 0.8435], ["Ce", "1b", 0, 0, 0.5], ["Br", "3e", 0.5, 0, 0], ["Br", "6i", 0.1646, 0.8354, 0.6671]]}}, "notes_on_the_results": {"notes": ["With a gap as narrow as this crystal's, r²SCAN+rVV10 can put the wrong valley lowest, as it does in Ge.", "Through its 6 Br, Ag shares corners with 3 Ag (Ag–Br–Ag 180°) and 3 Ce. Through its 6 Br, Ce shares corners with 6 Ag. That count leaves out K.", "No lower state came from starting with parallel or opposed spins.", "The band gap is direct, at Γ. The conduction bands are as low at A, to within 0.01 eV.", "Its Ce comes out tetravalent, with no moment, which is doubtful in a compound without N, O, F or Cl: in our tests Ce was trivalent in all 30 such compounds that had a gap and a measured structure, though most of their formulas ask for that. So the real crystal, if it exists, may have moments on Ce, and then a narrower gap or none, whatever the method's usual error."]}, "run_times": {"relaxation_and_ground_state": ["The learned potential PET-MAD, first guess at the structure, which DFT may not use (15 atoms): 11 s on 4 vCPUs (AMD EPYC).", "r²SCAN+rVV10 single point, 6 runs (15 atoms): from 7 s (36 k-points, light settings) to 33 s (18 k-points, spin-polarised) on 4 vCPUs, summing to 90 s.", "r²SCAN+rVV10 single point, 4 runs: from 8 s (15 atoms, 144 k-points) to 48 s (30 atoms, 32 k-points, spin-polarised, light settings) on 16 vCPUs (Intel Xeon), summing to 1.8 min.", "r²SCAN+rVV10 relaxation, 2 runs (15 atoms): 13 s (100 k-points, 2 steps) and 16 s (36 k-points, 7 steps) on 16 vCPUs (Intel Xeon).", "r²SCAN+rVV10 single point (15 atoms, 36 k-points, spin-polarised, light settings): 47 s on 16 vCPUs (Intel Xeon).", "r²SCAN+rVV10 single point with band energies (15 atoms, 4×4×4 k-mesh, bands at 38 k-points): 12 s on 16 vCPUs (Intel Xeon).", "r²SCAN+rVV10 single point with band energies (15 atoms, 4×4×4 k-mesh, bands at 6 k-points): 22 s on 4 vCPUs (Intel Xeon).", "Together these used 61 vCPU-minutes."]}}